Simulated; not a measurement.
{"series": "Adatoms on monolayer MoS₂ under 1.5% of biaxial tension", "what_changes": "the adatom", "about": "These values are gathered from the members' own records, and the series may have further members that aren't given here. A pair of members is compared in the methods that have both. The methods disagree on it if two put it in opposite orders, each by more than any stated margin, and it's otherwise too close to tell if one is within that margin. Signs are counted likewise. A percentage is null where the mean size is within the margin. Agreement between methods doesn't show that they're right.", "quantities": [{"quantity": "barrier for hopping, in the easiest direction, in eV", "methods_and_checks": ["Plane-wave PAW in the DFT code. Sites and paths were searched on a learned potential that was corrected to each member's first method, and were converged in every semilocal one, while any hybrid's values are single points. A barrier for hopping is the highest saddle on the lowest route that was found from the adatom's lowest site to a copy of it, less that site's energy. On flat faces, mostly of metals, r²SCAN+rVV10's barriers have a median error of 26% against 87 measurements, which misses our mark of 20%. Only 9 of them weren't on metals."], "members": [{"member": "Al", "note": "Its own record lists a doubt.", "r²SCAN+rVV10": 0.278, "rev-vdW-DF2": 0.236, "PBEsol": 0.269, "HSE06": 0.25}, {"member": "Mn", "note": "Its own record lists a doubt.", "r²SCAN+rVV10": 0.272, "rev-vdW-DF2": 0.532, "PBEsol": 0.708, "HSE06": 0.24}, {"member": "Ni", "note": "Its own record lists a doubt.", "r²SCAN+rVV10": 0.864, "rev-vdW-DF2": 0.789, "PBEsol": 0.869, "HSE06": 0.741}, {"member": "Cu", "r²SCAN+rVV10": 0.363, "rev-vdW-DF2": 0.237, "PBEsol": 0.346, "HSE06": 0.323}, {"member": "Mo", "note": "Its own record lists a doubt, and the adatom is only metastable on the surface. A rearranged structure has an adsorption energy of -2.40 eV in r²SCAN+rVV10.", "r²SCAN+rVV10": 0.326, "HSE06": 0.274}, {"member": "Ru", "r²SCAN+rVV10": 0.83, "rev-vdW-DF2": 0.892, "PBEsol": 0.972, "HSE06": 0.81}, {"member": "Ag", "r²SCAN+rVV10": 0.073, "rev-vdW-DF2": 0.059, "PBEsol": 0.078, "HSE06": 0.045}, {"member": "Ir", "r²SCAN+rVV10": 0.987, "rev-vdW-DF2": 0.959, "PBEsol": 0.993, "HSE06": 0.986}, {"member": "Pt", "r²SCAN+rVV10": 0.681, "rev-vdW-DF2": 0.629, "PBEsol": 0.728, "HSE06": 0.669}, {"member": "Au", "r²SCAN+rVV10": 0.071, "rev-vdW-DF2": 0.045, "PBEsol": 0.034, "HSE06": 0.072}]}, {"quantity": "adsorption energy, in eV", "methods_and_checks": ["Plane-wave PAW in the DFT code. Sites and paths were searched on a learned potential that was corrected to each member's first method, and were converged in every semilocal one, while any hybrid's values are single points. An adsorption energy is from the clean slab and the free atom, and is negative where the atom binds. Against 26 measured adsorption energies of metal atoms, nearly all on metals, r²SCAN+rVV10's median error is 26% (0.53 eV; always guessing the measured median gives 15%), and it binds too strongly in 21. That misses our mark of 10%."], "members": [{"member": "Al", "note": "Its own record lists a doubt.", "r²SCAN+rVV10": -1.762, "rev-vdW-DF2": -1.686, "PBEsol": -1.784, "HSE06+D3(BJ)": -1.961}, {"member": "Ti", "note": "Its own record lists a doubt, and the adatom is only metastable on the surface. A rearranged structure has an adsorption energy of -3.16 eV in r²SCAN+rVV10.", "r²SCAN+rVV10": -2.541, "rev-vdW-DF2": -2.996, "PBEsol": -3.323, "HSE06+D3(BJ)": -2.583}, {"member": "Mn", "note": "Its own record lists a doubt.", "r²SCAN+rVV10": -1.233, "rev-vdW-DF2": -1.297, "PBEsol": -1.807, "HSE06+D3(BJ)": -1.147}, {"member": "Ni", "note": "Its own record lists a doubt.", "r²SCAN+rVV10": -3.331, "rev-vdW-DF2": -3.483, "PBEsol": -4.099, "HSE06+D3(BJ)": -2.478}, {"member": "Cu", "r²SCAN+rVV10": -1.871, "rev-vdW-DF2": -1.451, "PBEsol": -1.847, "HSE06+D3(BJ)": -1.625}, {"member": "Mo", "note": "Its own record lists a doubt, and the adatom is only metastable on the surface. A rearranged structure has an adsorption energy of -2.40 eV in r²SCAN+rVV10.", "r²SCAN+rVV10": -1.327, "HSE06+D3(BJ)": -1.656}, {"member": "Ru", "r²SCAN+rVV10": -2.928, "rev-vdW-DF2": -3.26, "PBEsol": -3.822, "HSE06+D3(BJ)": -2.779}, {"member": "Ag", "r²SCAN+rVV10": -0.889, "rev-vdW-DF2": -0.726, "PBEsol": -0.844, "HSE06+D3(BJ)": -0.874}, {"member": "Ta", "note": "Its own record lists a doubt, and the adatom is only metastable on the surface. A rearranged structure has an adsorption energy of -5.34 eV in r²SCAN+rVV10.", "r²SCAN+rVV10": -3.685, "rev-vdW-DF2": -3.692, "PBEsol": -4.239, "HSE06+D3(BJ)": -3.958}, {"member": "W", "note": "Its own record lists a doubt, and the adatom is only metastable on the surface. A rearranged structure has an adsorption energy of -4.37 eV in r²SCAN+rVV10.", "r²SCAN+rVV10": -2.09, "PBEsol": -2.705, "HSE06+D3(BJ)": -2.324}, {"member": "Ir", "r²SCAN+rVV10": -3.28, "rev-vdW-DF2": -3.538, "PBEsol": -4.171, "HSE06+D3(BJ)": -3.167}, {"member": "Pt", "r²SCAN+rVV10": -3.218, "rev-vdW-DF2": -3.188, "PBEsol": -3.715, "HSE06+D3(BJ)": -3.098}, {"member": "Au", "r²SCAN+rVV10": -1.051, "rev-vdW-DF2": -0.917, "PBEsol": -1.034, "HSE06+D3(BJ)": -0.948}]}]}